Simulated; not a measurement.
{"formula": "Bi3InMo2O12", "space_group": "C2/c", "property": "doping limits", "method": {"name": "r²SCAN supercells of the charged native defects, at one k-point, corrected for their size, and set against HSE06's band edges", "program": "VASP 6.6.1, with our DFT code for the band edges and the permittivity, and pydefect 0.10.1 for the correction", "known_error": "Where two crystals' limits differed by 0.75 eV or more, the one with the lower value had reached the higher measured carrier density in 26 of 26 p-type pairs, mostly against three oxides, and 36 of 47 n-type ones, and in wide gaps the limits can be too hopeful by 0.7 eV or more."}, "notes": ["The limits are from vacancies of Bi, In, Mo and O; the vacancy of a whole MoO₄ ion; interstitial Bi, In, Mo and O; the antisites O on Bi, O on Mo, O on In, Bi on O, Bi on In, Mo on O, Mo on Bi, Mo on In, In on O, Bi on Mo, In on Bi and In on Mo. Of the sites of O, only three were calculated. Net charges are in brackets, with any spin. With its electrons paired, each is taken at its usual charges, or, if it has none, at growing charges of both signs, up to one that is too great for it, and beyond 4 only as far as its ions' full charges lead. Unpaired electrons are tried where one of those states has a level for them. A listed state needn't be the defect's stable one anywhere in the gap, and at a high charge may include carriers that the host traps beside it. No molecular ion was calculated as an interstitial. The supercell has 72 atoms, and its images lie 10.6 Å apart. There, at one mean-value k-point, away from Γ, VASP relaxed 212 defect structures with PBEsol, and then, with r²SCAN, each defect's best at each charge that it held. A relaxation stops, often at its first step in the second functional, once it is predicted to gain under 4 meV more in the first or 8 meV in the second, and that gain is counted. One that runs out of steps may have up to 50 meV left. The size correction (after Kumagai and Oba) uses a static permittivity of 21 to 27 by axis.", "A limit is the Fermi level at which the first of these native defects costs nothing, and says nothing of whether a dopant dissolves or is shallow.", "The remaining notes are on the crystal's structure and ground state.", "With spin–orbit coupling a gap in r²SCAN is usually too narrow, so it needn't be nearer the real one than the gap without."], "caution": "The crystal's structure or ground state is in some doubt; see the notes after the results.", "values": {"host_band_gap_eV": 3.96, "p_type_limit_above_valence_band_eV": 1.41, "n_type_limit_below_conduction_band_eV": null, "growth_for_these_limits": "the best for each doping"}, "structure": {"cell": {"a": 17.058, "b": 11.62, "c": 5.37, "beta": 104.87}, "sites": [["Bi", "4e", 0, 0.1601, 0.25], ["Bi", "8f", 0.1563, 0.3822, 0.4352], ["In", "4e", 0, 0.5937, 0.25], ["Mo", "8f", 0.1683, 0.1276, 0.9274], ["O", "8f", 0.0516, 0.2921, 0.5255], ["O", "8f", 0.0854, 0.477, 0.0869], ["O", "8f", 0.0957, 0.0428, 0.7197], ["O", "8f", 0.1159, 0.2146, 0.118], ["O", "8f", 0.2163, 0.2126, 0.7381], ["O", "8f", 0.2466, 0.045, 0.1326]], "relaxed_in": "r²SCAN", "starting_structure": "a guess, made by putting other elements into another crystal's structure, and relaxing or resizing it with learned potentials"}, "ground_state": {"method": "r²SCAN", "program": "our DFT code", "energy_above_hull_meV_per_atom": 0, "magnetic_order": "none"}, "notes_on_the_results": {"notes": ["Aligned by the mean electrostatic potential, HSE06's valence-band top lies 0.49 eV below r²SCAN's, and its conduction-band bottom 0.29 eV above r²SCAN's, whose gap is 3.18 eV with the supercell's settings. These values leave out spin–orbit coupling, which narrows the ground state's gap by 0.15 eV. HSE06 can make a gap this wide too narrow, and both limits too hopeful. In our tests the limits were up to 0.7 eV too hopeful in main-group oxides and nitrides, and the gaps fell shortest in salts, while those of titanates and a tantalate were about right. The chemical potentials are bounded by the crystal's competing phases, calculated in our DFT code with r²SCAN at 0 K, and by O₂ at 1000 K and 1 bar, with free energies from CODATA and the NIST-JANAF tables. Any lower form of its own formula is ignored.", "p-type limit: 1.41 eV, counted from the valence-band top into the gap. With the Fermi level there, the MoO₄ vacancy (2+) and Mo on In (3+) cost nothing. This is in the growth that favours p-type doping most, with chemical potentials, counted from the elements at 0 K, of −1.63 eV for Bi, −2.98 eV for In, −5.87 eV for Mo and −1.10 eV for O, in equilibrium with O₂ gas at 1000 K and 1 bar and solid In₂O₃ from the Materials Project.", "In that growth, with the Fermi level at the valence-band top, the formation energies, in the order in which the donors would pin it, are −2.82 eV for the MoO₄ vacancy (2+), −4.23 eV for Mo on In (3+), −2.64 eV for the O vacancy (2+), −2.35 eV for Bi on In (2+), −0.93 eV for Bi on In (+, spin 1/2), −1.84 eV for Mo on In (2+, spin 1/2), −5.11 eV for interstitial Mo (6+), −4.01 eV for Bi on O (5+), −3.95 eV for In on O (5+), −5.89 eV for Mo on O (8+), −4.96 eV for Mo on O (7+, spin 1/2), −3.34 eV for interstitial Mo (5+, spin 1/2), −3.22 eV for interstitial Bi (5+), −1.78 eV for interstitial In (3+), −1.81 eV for Bi on O (4+, spin 1/2), −1.32 eV for interstitial Bi (3+), −1.75 eV for In on O (4+, spin 1/2), −1.54 eV for interstitial Bi (4+, spin 1/2), −1.12 eV for Mo on Bi (3+), −1.82 eV for Mo on O (5+, spin 1/2), −0.51 eV for In on O (3+), −0.33 eV for Bi on O (3+), 0.09 eV for Mo on Bi (2+, spin 1/2), 0.22 eV for Mo on O (4+), 0.53 eV for interstitial In (2+, spin 1/2), 0.91 eV for interstitial Bi (2+, spin 1/2), 1.82 eV for Bi on O (2+, spin 1/2), 2.76 eV for Mo on O (3+, spin 1/2), 1.96 eV for In on O (2+, spin 1/2), 4.15 eV for O on In (4+, spin 1/2), 3.93 eV for O on In (3+), 6.85 eV for O on Bi (3+), 4.88 eV for O on In (2+, spin 1/2), 7.58 eV for O on Mo (3+, spin 3/2), 5.45 eV for Mo on O (2+), 5.79 eV for O on Bi (2+, spin 1/2), 3.45 eV for interstitial In (+), 7.62 eV for O on Mo (2+), 3.94 eV for Bi on O (+), 4.34 eV for In on O (+), 4.93 eV for O on In (+), 5.76 eV for O on Bi (+), 8.29 eV for O on Mo (+, spin 1/2) and 8.31 eV for Mo on O (+, spin 1/2). Where a defect costs more at a greater charge, by these energies it never takes that charge with the Fermi level in the gap. For Mo on O (6+) and a lower form of Mo on O (8+) there is only a rough estimate from PBEsol, by which each would pin the Fermi level later. Around the MoO₄ vacancy (2+), its 8 nearest Bi (at first 3.74 to 4.36 Å away) move about 0.05 Å outwards, its 3 nearest Mo (at first 3.91 to 4.01 Å away) move about 0.05 Å inwards, and its nearest In (at first 4.27 Å away) moves by under 0.05 Å on average, counted from where the ion's middle was.", "n-type limit: not settled, since the atoms didn't settle around O on Mo (8−) and the whole cell rearranged around one form of O on Bi (5−), which might pin first. The structures that did settle put it at 0.47 eV or more, counted from the conduction-band bottom into the gap. With the Fermi level at that value, Bi on Mo (3−) and In on Mo (3−) cost nothing. This is with chemical potentials, counted from the elements at 0 K, of 0.00 eV for Bi, −1.22 eV for In, −1.60 eV for Mo and −2.36 eV for O, in equilibrium with elemental Bi and solid MoO₂ from the Materials Project.", "In that growth, with the Fermi level at the conduction-band bottom, the formation energies, in the order in which the acceptors would pin it, are −1.41 eV for Bi on Mo (3−), −1.41 eV for In on Mo (3−), −0.81 eV for interstitial O (2−), −1.16 eV for the In vacancy (3−), −1.13 eV for the Bi vacancy (3−), −1.65 eV for the Mo vacancy (6−), −1.13 eV for O on Bi (5−), −0.90 eV for O on In (5−), 0.00 eV for In on Bi (2−), 0.85 eV for the Mo vacancy (5−, spin 1/2), 1.26 eV for O on In (4−, spin 1/2), 1.90 eV for O on Mo (6−), 1.35 eV for O on Bi (4−, spin 1/2), 0.73 eV for Bi on Mo (2−, spin 1/2), 2.08 eV for Bi on O (4−, spin 1/2), 3.06 eV for O on Mo (5−, spin 1/2), 0.63 eV for In on Bi (−, spin 1/2), 1.31 eV for In on Mo (2−, spin 1/2), 2.09 eV for O on Bi (3−), 2.39 eV for O on In (3−), 2.59 eV for Bi on O (3−), 4.58 eV for O on Mo (4−), 2.35 eV for the In vacancy (2−, spin 1/2), 2.43 eV for the Bi vacancy (2−, spin 1/2), 5.11 eV for Mo on O (4−), 3.02 eV for Bi on O (2−, spin 1/2), 4.88 eV for Mo on O (3−, spin 1/2), 1.77 eV for interstitial O (−, spin 1/2), 6.12 eV for O on Mo (3−, spin 1/2), 4.15 eV for O on Bi (2−, spin 1/2), 4.37 eV for O on In (2−, spin 1/2), 4.74 eV for Mo on O (2−), 2.68 eV for Bi on Mo (−), 3.27 eV for Bi on O (−), 8.70 eV for O on Mo (2−), 4.85 eV for In on O (−), 5.10 eV for Mo on O (−, spin 1/2), 6.42 eV for O on Bi (−), 6.60 eV for O on In (−) and 11.40 eV for O on Mo (−, spin 1/2). Where a defect costs more at a greater charge, by these energies it never takes that charge with the Fermi level in the gap. For a lower form of O on Mo (6−) and In on O (3−) there is only a rough estimate from PBEsol, by which each would pin the Fermi level later. Bi on Mo (3−) has 5 O at 2.17 to 2.63 Å, where Mo had 4 O at 1.74 to 1.83 Å, and lies 0.3 Å off the site, and one O atom has moved 1.0 Å away from the defect's site.", "O on Mo (4+) is left out, since it doesn't hold that charge here, and takes electrons from the valence band or from distant atoms. In on Mo (5−) and In on Mo (4−) are left out, since each doesn't hold that charge here, and gives electrons to the conduction band or to distant atoms. Whether a defect holds a charge was tested only in PBEsol or r²SCAN, so a state that is left out might be held with the Fermi level between r²SCAN's band edge and HSE06's. A hole or an electron in a wide orbital that is made of a band's own states is taken to move with that band's edge from r²SCAN to HSE06. The formation energies above include that change, which is 0.97 eV for O on Bi (3+), 0.49 eV for O on Mo (3+, spin 3/2), 0.49 eV for O on In (2+, spin 1/2), 0.49 eV for O on In (4+, spin 1/2), 0.49 eV for the Bi vacancy (2−, spin 1/2), 0.49 eV for the In vacancy (2−, spin 1/2), 0.57 eV for Mo on O (4−), 0.29 eV for Mo on O (3−, spin 1/2) and 0.57 eV for In on O (−).", "The remaining notes are on the crystal's structure and ground state.", "The ground state's band edges weren't searched for again with spin–orbit coupling, so its gap with that may be too wide.", "Without spin–orbit coupling, a wide gap in r²SCAN of an oxide of Bi is typically within about 10% of the measured edge of absorption."]}, "run_times": {"this_property": ["Our DFT code, r²SCAN single point (36 atoms, 24 k-points): 15 s on 4 vCPUs (AMD EPYC).", "Our DFT code, r²SCAN single point (36 atoms, 105 k-points): 13 s on 16 vCPUs (AMD EPYC).", "Our DFT code, HSE06 single point with band energies (36 atoms, 12 k-points, bands at 4 k-points): 4.5 min on 16 vCPUs (Intel Xeon).", "Our DFT code, r²SCAN single point with band energies (36 atoms, 45 k-points, bands at 4 k-points): 21 s on 16 vCPUs (Intel Xeon).", "Our DFT code, r²SCAN DFPT Γ-point phonons, permittivity and Born charges with their ground state (36 atoms, 24 k-points, further k-points of its own for the field's response): 4.0 min on 16 vCPUs (Intel Xeon).", "pydefect, finite-size charge corrections, 305 runs: 2 to 4 s each on 4 vCPUs, summing to 12 min.", "Its runs, timed or not, include those on the perfect crystal, and any on an element, but not those behind its hull of competing phases."]}}